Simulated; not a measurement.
{"formula": "Co6AlSi", "space_group": "P4/mmm", "property": "optical response and colour of a metal", "method": {"name": "r²SCAN", "program": "dft", "known_error": "In our tests on 21 metals, its reflectance near 633 nm missed the measured one by 4 percentage points in the median, but by 19 to 28 in copper, TiN and AuAl₂, and in an earlier test by 38 in VN."}, "notes": ["The spectrum is that of independent particles, without local fields or spin–orbit coupling. The free electrons' damping isn't calculated, but taken as 0.1 eV. The transitions between bands are smeared by 0.1 eV, and their lifetimes, which would smooth peaks and dips, are left out.", "A reflectance is a flat surface's at normal incidence, and the colour is that of its mirror reflection in daylight. They and ε are means over polarisations. The film is free-standing and has that mean ε, and the sunlight is AM1.5G. The sphere is far smaller than the wavelength, and a value for a range is a mean over photon energy. The dip is the lowest clear local minimum from 390 to 750 nm, and its place is only rough.", "These are the figures of the magnetic order that is given, and can change much with that order. The plasma energy and colour can be far off if the moments are false.", "The lowest plasmon is taken as the first energy at which ε₁ rises through zero with an ε₂ under 2, or under 5 if that zero is sharp. The strongest peak of energy loss can lie far higher. Over 8 eV ε₁ often grazes zero, so the plasmon can be many eV wide, and another zero could have counted. Its energy hasn't been tested against measurement.", "The remaining notes are on the crystal's structure and ground state.", "r²SCAN puts the magnetic metals Cr, Fe and Co too low in energy beside many of their compounds, so one that has been made can seem unstable, most of all where that element is among its competing phases.", "r²SCAN can give a metal moments that are too large, or that the real one lacks, and can choose the wrong order."], "caution": "The crystal's structure or ground state is in some doubt; see the notes after the results.", "structure": {"cell": {"a": 3.954, "c": 5.614}, "sites": [["Co", "1a", 0, 0, 0], ["Co", "1d", 0.5, 0.5, 0.5], ["Co", "4i", 0, 0.5, 0.2419], ["Al", "1b", 0, 0, 0.5], ["Si", "1c", 0.5, 0.5, 0]], "relaxed_in": "r²SCAN", "starting_structure": "a calculated one from the Open Quantum Materials Database"}, "values": {"unscreened_plasma_energy_of_free_electrons_eV": 6.01, "least_unscreened_plasma_energy_over_polarisations_eV": 5.79, "polarisation_of_plasmon_and_onset": "none, as they are those of the mean ε", "lowest_plasmon_eV": 18.42, "interband_onset_eV": null, "reflectance_percent": {"450 nm": 48, "550 nm": 67, "633 nm": 64, "650 nm": 63}, "permittivity_at_633_nm": {"ε1": -6.7, "ε2": 30}, "dip_in_reflectance": {"wavelength_nm": 410, "reflectance_percent": 46}, "interband_ε2": {"0.5 eV": 41, "0.75 eV": 22, "1 eV": 13, "1.25 eV": 16, "1.5 eV": 22, "2 eV": 28, "3 eV": 11, "5 eV": 7.0}, "plasmonic_quality_−ε1/ε2_at_633_nm": 0.22, "colour_CIELAB": {"L*": 84, "a*": -3, "b*": 14, "C*": 15}, "sunlight_absorbed_by_an_opaque_piece_percent": 38, "daylight_through_a_10_nm_film_percent": 23, "width_of_hyperbolic_range_eV": 0.0, "absorption_of_a_small_sphere_in_water_um2_per_um3": {"400 to 700 nm": 18, "700 to 1350 nm": 6.1}, "mean_interband_ε2_from_800_to_2500_nm": 20}, "ground_state": {"method": "r²SCAN", "program": "dft", "energy_above_hull_meV_per_atom": 18, "magnetic_order": "ferromagnetic"}, "notes_on_the_results": {"notes": ["The free electrons' plasma energy is 6.01 eV (6.1 across c and 5.8 along c). The mean ε₁ first rises through zero at 1.29 eV, but with an ε₂ of 20 that is too damped to count as a plasmon. The lowest zero that is sharp, or has little loss, is the plasmon at 18.42 eV.", "Up to 8 eV, the mean ε₂ of the transitions between bands has a local peak of 31 at 1.9 eV. It is already over 1 at 0.3 eV, the lowest energy that is looked at, so no onset is given. A clear window, in which it stays under 1 just above the plasmon, is looked for only where the plasmon lies under 5 eV.", "At 633 nm, depending on the polarisation, it reflects 62% across c and 67% along c, a contrast of 5 points.", "The absorption of a small sphere of it in water has no strong, clear peak between 0.5 and 5 eV, but rises to 59 μm² per μm³ by 5 eV. The sphere's plasmon needs ε₁ near −3.5 and a small ε₂.", "From 7.62 eV to 7.85 eV, ε₁ is negative for one polarisation and positive for another, and that is the widest of several such stretches. But to count as hyperbolic it has to be larger in size than ε₂ in both, and no such range is 0.05 eV wide. Within that stretch it comes nearest at 7.76 eV, where ε is −0.16 + 6.1i across c and 0.07 + 6.5i along c.", "The remaining notes are on the crystal's structure and ground state.", "Another structure of this formula, one built by analogy with a form of Ni₆AlSi, in space group P4/mmm too but with its atoms arranged differently, lies 8 meV per atom below the crystal."]}, "run_times": {"this_property": ["r²SCAN single point with independent-particle optics (8 atoms, 972 k-points, 60 empty bands, spin-polarised): 62 min on 4 vCPUs (AMD EPYC)."]}}